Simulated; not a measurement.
{"formula": "LaPdIn", "space_group": "Pnma", "property": "orbital make-up of the electronic states", "method": {"name": "r²SCAN, with Löwdin's projections of the states", "program": "our DFT code", "known_error": "In our tests on 61 crystals, our DFT code and VASP agreed within 0.05 eV on a centre and 1 point on a share nine times in ten, but another choice of orbitals often changes a share by 10 to 60% of itself, and typically moves a centre by 0.1 eV, or by 0.3 for an early metal's d and 0.7 for a metal's p."}, "notes": ["Our DFT code projects the states on free atoms' orbitals, made orthogonal by Löwdin's method, and our own script averages over energy, so counts and shares are approximate.", "A shell's centre is the mean energy of the middle 80% of its filled states, over all its element's atoms, and its marks are the means around their 10% and 90% points. Its count includes its share of the bonds, so a formally empty shell has one too.", "Energies are from the Fermi level, and states are counted down to −12 eV, or −17 for La 5d, In 5s and In 5p. A shell may have gaps between its marks, so its centre is a mean and needn't be a level. Weight in a distant band can pull a mark far out, and the centre too.", "Densities of states are of both spins, and are converged to about 5%, except beside narrow peaks and in dips. Those at the Fermi level are averaged over about 0.1 eV, so beside a steep edge they take in its tail.", "The rest of the states lies in shells that aren't named, such as most elements' outer s, or in no orbital, as between the atoms. Most metals' empty p shells aren't projected on, so their neighbours' counts and shares take in part of that weight.", "The d shell of La is wide enough to take in part of the neighbours' states, so its weight in the filled states and at the Fermi level can be too high.", "The f shell of La is empty in the free atom, so its count is mixed in from other states, and its weight in the filled states and at the Fermi level depends much on the projection.", "These states are calculated without spin–orbit coupling, which would split In 5p."], "structure": {"cell": {"a": 7.363, "b": 4.706, "c": 8.356}, "sites": [["La", "4c", 0.0451, 0.25, 0.1788], ["Pd", "4c", 0.2613, 0.25, 0.8839], ["In", "4c", 0.1421, 0.25, 0.5641]], "relaxed_in": "r²SCAN", "starting_structure": "a calculated one from the Open Quantum Materials Database"}, "values": {"filled_shells": {"La 5d": {"electrons_per_atom": 2.1, "centre_eV": -2.43, "lower_mark_eV": -5.5, "upper_mark_eV": -0.5}, "La 4f": {"electrons_per_atom": 0.2, "centre_eV": -1.93, "lower_mark_eV": -4.0, "upper_mark_eV": -0.3}, "Pd 4d": {"electrons_per_atom": 9.2, "centre_eV": -3.49, "lower_mark_eV": -4.2, "upper_mark_eV": -2.7}, "In 5s": {"electrons_per_atom": 1.1, "centre_eV": -5.87, "lower_mark_eV": -7.4, "upper_mark_eV": -2.0}, "In 5p": {"electrons_per_atom": 2.1, "centre_eV": -2.37, "lower_mark_eV": -4.9, "upper_mark_eV": -0.6}}, "states_at_the_fermi_level_per_eV_per_atom": 0.5, "mean_states_per_eV_per_atom_in_ranges_from_the_fermi_level": {"−1.5 to 0 eV": 0.5, "−0.3 to 0 eV": 0.29, "0 to 0.3 eV": 0.65, "0 to 1.5 eV": 0.88}, "shares_at_the_fermi_level_percent": {"La 5d": 47, "In 5p": 24, "Pd 4d": 8, "La 4f": 6, "In 5s": 3, "the rest": 12}, "states_at_the_fermi_level_per_eV_per_atom_of_its_element": {"La 5d": 0.7, "La 4f": 0.086, "Pd 4d": 0.12, "In 5s": 0.045, "In 5p": 0.36}}, "ground_state": {"method": "r²SCAN", "program": "our DFT code", "energy_above_hull_meV_per_atom": 12, "magnetic_order": "none"}, "notes_on_the_results": {"notes": ["Within 1.5 eV of the Fermi level the density of states, per eV and atom and averaged over about 0.1 eV, is highest (1.13) at +1.35 eV. Within 1.5 eV of the Fermi level it is lowest (0.24) at −0.25 eV.", "The remaining notes are on the crystal's structure and ground state.", "The crystal lies 12 meV per atom above another structure of this formula, one from OQMD in space group P-62m."]}, "run_times": {"this_property": ["Our DFT code, r²SCAN single point with density of states (12 atoms, 200 k-points, 1,008-point k-mesh for the density of states): 30 s on 16 vCPUs (AMD EPYC)."]}}